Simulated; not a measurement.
{"formula": "Sc3MgFe8", "space_group": "R3m", "property": "relaxed structure and formation energy", "method": {"name": "r²SCAN", "program": "dft", "known_error": "On magnetic metals in our tests, it missed measured formation enthalpies by 0.08 eV per atom and volumes by 2% on average. Its competing phases and elements may have used any of our builds. Put on one zero, their energies agreed within 0.13 meV per atom in nine of ten, but about one magnetic run in fifty ended in another state."}, "notes": ["A learned potential took the relaxation's first steps, and DFT finished it. No distortion of lower symmetry was looked for, except any that an order of spins or orbitals brings, so the crystal may be unstable against one.", "The hull is built from a list of measured and predicted phases of these elements, in the same method. Most of those were relaxed by a learned potential and then loosely by DFT, which in a few left the potential's cell as it was.", "In our tests the cohesive energies of 22 transition metals missed by 0.4 eV per atom on average, and a compound carries its elements' errors in proportion.", "The states at the Fermi level are averaged over about 0.1 eV.", "A label such as Sc1 counts that element's sites, in the structure's order.", "The formation energy is relative to hcp Sc (ferromagnetic in r²SCAN, unlike the real metal; the moments lower that metal by about 40 meV per Sc atom), hcp Mg and ferromagnetic bcc Fe.", "Our list of phases has no other structure of this formula, so none was compared.", "r²SCAN puts the magnetic metals Cr, Fe and Co too low in energy beside many of their compounds, so one that has been made can seem unstable, most of all where that element is among its competing phases. In our tests, the formation energies of CoSb, Co₂P, Zr₂Co, HfCo₂, FeGe, FeSi and Cr₃Si lay about 0.1 to 0.2 eV per atom above measured ones, but those of Pt's alloys with Cr or Fe (CrPt₃, FePt, FePt₃ and Fe₃Pt) lay about as far below.", "r²SCAN can give a metal moments that are too large, or that the real one lacks, and can choose the wrong order."], "structure": {"cell": {"a": 4.986, "c": 24.427}, "sites": [["Sc", "3a", 0, 0, 0], ["Sc", "3a", 0, 0, 0.1255], ["Sc", "3a", 0, 0, 0.5014], ["Mg", "3a", 0, 0, 0.626], ["Fe", "3a", 0, 0, 0.314], ["Fe", "3a", 0, 0, 0.813], ["Fe", "9b", 0.1656, 0.8344, 0.3964], ["Fe", "9b", 0.1666, 0.8334, 0.8962]], "relaxed_in": "r²SCAN", "before_relaxation": {"source": "a guess, made by putting other elements into a known structure and scaling its cell", "space_group": "R3m", "cell": {"a": 4.941, "c": 24.209}, "sites": [["Sc", "3a", 0, 0, 0], ["Sc", "3a", 0, 0, 0.1266], ["Sc", "3a", 0, 0, 0.5045], ["Mg", "3a", 0, 0, 0.6277], ["Fe", "3a", 0, 0, 0.3145], ["Fe", "3a", 0, 0, 0.8145], ["Fe", "9b", 0.1669, 0.8331, 0.3979], ["Fe", "9b", 0.1668, 0.8332, 0.898]]}}, "values": {"formation_energy_eV_per_atom": -0.085, "energy_above_hull_meV_per_atom": 39, "cohesive_energy_eV_per_atom": 4.34, "band_gap_eV": 0.0, "states_at_fermi_level_per_eV_per_atom": 0.53, "unenhanced_sommerfeld_coefficient_mJ_per_K2_per_mol_of_atoms": 1.25, "density_g_per_cm3": 5.74, "volume_Å3_per_atom": 14.61, "magnetic_order": "ferrimagnetic", "kind_of_order_is_decided_in_this_method": true, "net_moment_μB_per_formula_unit": 15.94, "dimensions_of_bonding": 3, "is_polar": true, "nearest_neighbours_Å": {"Fe–Fe": 2.47, "Sc–Fe": 2.91, "Mg–Fe": 2.92}, "neighbours": {"Sc1": "12 Fe (3 at 2.91, 3 at 2.92 and 6 at 2.93 Å), 3 Mg at 3.05 Å and 1 Sc at 3.06 Å", "Sc2": "12 Fe at 2.92 Å and 4 Sc at 3.06 Å", "Sc3": "12 Fe (6 at 2.91, 3 at 2.93 and 3 at 2.94 Å), 1 Mg at 3.04 Å and 3 Sc at 3.06 Å", "Mg": "12 Fe (3 at 2.92 and 9 at 2.93 Å) and 4 Sc (1 at 3.04 and 3 at 3.05 Å)", "Fe1": "6 Fe (3 at 2.47 and 3 at 2.52 Å), 3 Sc at 2.92 Å and 3 Mg at 2.93 Å [icosahedron]", "Fe2": "6 Fe (3 at 2.49 and 3 at 2.50 Å) and 6 Sc (3 at 2.92 and 3 at 2.93 Å) [icosahedron]", "Fe3": "6 Fe at 2.47 to 2.51 Å, 1 Mg at 2.92 Å and 5 Sc (2 at 2.92, 2 at 2.93 and 1 at 2.94 Å) [icosahedron]", "Fe4": "6 Fe (5 at 2.49 and 1 at 2.52 Å), 4 Sc (3 at 2.91 and 1 at 2.92 Å) and 2 Mg at 2.93 Å [icosahedron]"}, "lowest_mixture_of_other_formulas": [{"formula": "ScFe2", "space_group": "Fd-3m", "share_of_atoms": 0.477, "formation_energy_eV_per_atom": -0.164, "structure_is_from": "the Materials Project"}, {"formula": "Sc6Fe23", "space_group": "Fm-3m", "share_of_atoms": 0.439, "formation_energy_eV_per_atom": -0.105, "structure_is_by_analogy": true}, {"formula": "Mg", "share_of_atoms": 0.083}], "energy_above_that_mixture_meV_per_atom": 39}, "run_times": {"relaxation_and_ground_state": ["The learned potential PET-OMat, first guess at the structure, which DFT may not use (12 atoms): 7 s on 4 vCPUs (Intel Xeon).", "r²SCAN single point, 2 runs (12 atoms, spin-polarised): 38 s (64 k-points) and 70 s (256 k-points, light settings) on 4 vCPUs (AMD EPYC).", "r²SCAN relaxation, 5 runs (spin-polarised): from 23 s to 46 s (both of those: 12 atoms, 256 k-points, 5 steps) on 16 vCPUs (AMD EPYC), summing to 2.9 min.", "r²SCAN single point, 9 runs (12 atoms, 256 k-points, light settings): from 15 s to 51 s (spin-polarised) on 4 vCPUs (AMD EPYC), summing to 4.8 min.", "r²SCAN single point, 14 runs (spin-polarised): from 13 s to 62 s (both of those: 24 atoms, 128 k-points, light settings) on 16 vCPUs (AMD EPYC), summing to 6.3 min.", "r²SCAN single point with band energies (12 atoms, 512 k-points, bands at 150 k-points, spin-polarised): 38 s on 16 vCPUs (AMD EPYC).", "Together these used 3.1 vCPU-hours."]}}